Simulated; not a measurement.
{"material": "amorphous Al₀.₈B₀.₂O₁.₅ on AlGaAs₂", "family": "amorphous insulators on silicon, germanium and other cubic channels", "design": {"channel": "AlGaAs2", "host": "Al", "guest": "B", "share": 0.2, "nitrogen": 0}, "what": "one cell of amorphous Al₀.₈B₀.₂O₁.₅", "formula": "Al40B10O75", "method": "Quenched from the melt with the learned potential PET-MAD, which also gave the vibrations, and relaxed with its cell in r²SCAN (our DFT code). The gap with vibrations is from one snapshot, so its difference from the gap at rest is noisy. A gap is at Γ. It passes over one filled level for every 20 anions, and up to as many empty ones that are spread over fewer than ten atoms. Our DFT code is version 0.2.0, and VASP is version 6.6.1, in our patched build r10. PET-MAD gives forces in two ways, as the gradient of its energy and by a quicker direct prediction, which needn't agree with it. This cell was quenched with the gradient, and the glasses in the method's own check against measurements with the direct forces. The optical permittivity is from r²SCAN in VASP.", "check_against_measurements": {"summary": "This method failed its check, against internal photoemission from one group on 12 channels and photoemission from seven groups on silicon. Between channels, a change in the insulator's conduction edge over the channel's valence edge was 0.68 eV off (root mean square), where 0.5 was allowed and predicting no change gives 0.70. A change of insulator was 0.69 eV off for electrons, against 0.64, and 0.87 for holes, against 0.92. Without silica, both were about twice as far off as predicting no change. Against internal photoemission, the conduction edges of insulators other than silica lay 0.5 eV too low on silicon, on average, and 0.5 eV too high on germanium. Barriers for holes were 0.7 eV too high on average, and Al₂O₃'s and HfO₂'s on silicon 0.9 to 2.3 eV too high. Nine of the alloy channels weren't compared, SiGe among them. The channel's gap, which the barrier for electrons subtracts, is unchecked, as are the density, the permittivity and the bonds.", "properties": {}}, "caveats": ["By our own rule, a cell is partly crystallised if its cations' strongest Bragg peak is over half a perfect crystal's. Glassy ones have 0.15 to 0.4 of it, and some lie between.", "The hybrid's gaps of these glasses can miss those of real films by about 2 eV either way. Silica's is 9.9 eV against a measured 8.9 (Afanas'ev and Stesmans, 2000)."], "quench_ps": 14.1, "partly_crystallised": false, "density_g_cm3": 2.534, "optical_permittivity_zz": 2.425, "gap_ev": {"r2scan": 4.237, "hse06": 5.35, "dielectric_dependent_pbe0": 7.741, "dielectric_dependent_pbe0_with_vibrations": 7.359}, "cations": {"Al": {"anions_around": 4.325, "median_bond_angstrom": 1.792}, "B": {"anions_around": 3.0, "median_bond_angstrom": 1.364}}, "largest_force_left_ev_angstrom": 0.053, "structure_from_learned_potential": {"lattice_angstrom": [[11.571, 0.0, 0.0], [0.0, 11.571, 0.0], [0.0, 0.0, 11.571]], "sites_fractional": [["Al", 0.7156, 0.6094, 0.9216], ["O", 0.4703, 0.679, 0.4159], ["O", 0.8012, 0.2173, 0.5357], ["O", 0.8571, 0.0323, 0.3724], ["Al", 0.3708, 0.7861, 0.4567], ["O", 0.534, 0.7483, 0.1432], ["O", 0.994, 0.929, 0.7874], ["Al", 0.7685, 0.2688, 0.1711], ["O", 0.8888, 0.4664, 0.631], ["B", 0.1209, 0.09, 0.4561], ["Al", 0.8352, 0.8442, 0.0259], ["O", 0.6129, 0.0931, 0.9674], ["O", 0.5368, 0.2934, 0.5479], ["Al", 0.2772, 0.1899, 0.2859], ["O", 0.0921, 0.429, 0.5729], ["Al", 0.3805, 0.8455, 0.909], ["O", 0.5171, 0.8026, 0.8616], ["O", 0.626, 0.1358, 0.653], ["O", 0.2016, 0.1476, 0.155], ["O", 0.6957, 0.5777, 0.7524], ["O", 0.9647, 0.8487, 0.0996], ["Al", 0.3288, 0.5077, 0.0498], ["O", 0.719, 0.8535, 0.126], ["B", 0.4925, 0.5742, 0.4506], ["O", 0.6087, 0.9612, 0.7789], ["Al", 0.6168, 0.9307, 0.4802], ["O", 0.1932, 0.4575, 0.0809], ["O", 0.6327, 0.3163, 0.1961], ["Al", 0.7459, 0.0992, 0.0255], ["O", 0.4294, 0.2467, 0.0429], ["Al", 0.5197, 0.0689, 0.8604], ["Al", 0.8258, 0.2433, 0.6937], ["O", 0.4431, 0.6293, 0.7329], ["Al", 0.0942, 0.8409, 0.5119], ["Al", 0.9321, 0.0412, 0.861], ["O", 0.9952, 0.6012, 0.5182], ["Al", 0.3519, 0.7622, 0.1436], ["Al", 0.0391, 0.7317, 0.1465], ["O", 0.6988, 0.586, 0.0892], ["O", 0.4569, 0.476, 0.1345], ["Al", 0.7183, 0.0249, 0.6967], ["Al", 0.0906, 0.3411, 0.4414], ["Al", 0.1356, 0.1697, 0.0159], ["O", 0.2937, 0.755, 0.8076], ["O", 0.4895, 0.4119, 0.7227], ["Al", 0.9429, 0.298, 0.9416], ["O", 0.5641, 0.5667, 0.9311], ["Al", 0.8216, 0.5702, 0.1776], ["O", 0.1906, 0.578, 0.6799], ["Al", 0.6429, 0.1911, 0.5096], ["O", 0.2121, 0.3286, 0.3605], ["O", 0.7061, 0.3336, 0.7263], ["O", 0.3621, 0.7728, 0.6111], ["O", 0.4675, 0.9147, 0.4538], ["B", 0.0937, 0.9228, 0.7305], ["O", 0.0775, 0.9918, 0.5015], ["Al", 0.2872, 0.0227, 0.1093], ["O", 0.3896, 0.2982, 0.2673], ["Al", 0.5906, 0.6393, 0.6675], ["O", 0.5715, 0.9352, 0.2265], ["O", 0.0118, 0.1535, 0.9196], ["O", 0.056, 0.6715, 0.8705], ["Al", 0.4521, 0.4203, 0.5701], ["O", 0.805, 0.7319, 0.9293], ["Al", 0.8391, 0.9075, 0.4553], ["O", 0.3569, 0.8889, 0.0558], ["Al", 0.1952, 0.6897, 0.3068], ["Al", 0.4642, 0.5131, 0.8318], ["O", 0.744, 0.106, 0.1772], ["O", 0.0406, 0.1916, 0.4628], ["O", 0.3854, 0.9943, 0.8566], ["O", 0.1107, 0.8177, 0.6652], ["O", 0.2698, 0.5631, 0.297], ["O", 0.7449, 0.9436, 0.575], ["O", 0.9063, 0.321, 0.7938], ["O", 0.9804, 0.412, 0.3669], ["O", 0.5585, 0.5496, 0.5491], ["O", 0.0442, 0.6877, 0.2957], ["O", 0.3583, 0.8189, 0.2883], ["O", 0.061, 0.2969, 0.0652], ["O", 0.3682, 0.0575, 0.2372], ["B", 0.6097, 0.8388, 0.1616], ["Al", 0.9564, 0.5883, 0.9422], ["O", 0.819, 0.6246, 0.3161], ["B", 0.0998, 0.4065, 0.0363], ["Al", 0.5653, 0.2773, 0.7072], ["Al", 0.247, 0.0618, 0.8501], ["O", 0.8364, 0.0998, 0.751], ["O", 0.8307, 0.509, 0.8986], ["O", 0.221, 0.1038, 0.4031], ["B", 0.3658, 0.7199, 0.7112], ["B", 0.2007, 0.4816, 0.6165], ["O", 0.4419, 0.4703, 0.4184], ["O", 0.4711, 0.2071, 0.8087], ["O", 0.179, 0.0021, 0.7333], ["O", 0.0267, 0.4453, 0.9513], ["O", 0.9479, 0.6157, 0.0941], ["O", 0.8318, 0.9889, 0.9616], ["O", 0.195, 0.7435, 0.1587], ["O", 0.8531, 0.417, 0.1956], ["O", 0.3602, 0.438, 0.9123], ["Al", 0.543, 0.6007, 0.083], ["Al", 0.3251, 0.4285, 0.3244], ["O", 0.6022, 0.7903, 0.6696], ["O", 0.2982, 0.4272, 0.586], ["B", 0.9823, 0.5042, 0.5771], ["O", 0.6288, 0.0766, 0.411], ["Al", 0.376, 0.2815, 0.9112], ["O", 0.1919, 0.0223, 0.9869], ["Al", 0.4921, 0.3219, 0.1559], ["Al", 0.148, 0.6969, 0.7615], ["Al", 0.8011, 0.4561, 0.757], ["Al", 0.9349, 0.6649, 0.3964], ["O", 0.2108, 0.7719, 0.4403], ["O", 0.8187, 0.2418, 0.0233], ["O", 0.2419, 0.2103, 0.8931], ["O", 0.3759, 0.6519, 0.0385], ["O", 0.8646, 0.2563, 0.3015], ["Al", 0.4405, 0.946, 0.3029], ["O", 0.7129, 0.8705, 0.3772], ["B", 0.5757, 0.8455, 0.7706], ["O", 0.9484, 0.8078, 0.4663], ["Al", 0.8926, 0.1681, 0.4219], ["Al", 0.7107, 0.0048, 0.2841], ["B", 0.9052, 0.37, 0.2907]]}, "structure_after_r2scan": {"lattice_angstrom": [[11.44, -0.217, -0.05], [-0.217, 11.592, -0.324], [-0.05, -0.324, 11.808]], "sites_fractional": [["Al", 0.7216, 0.6061, 0.9229], ["O", 0.4673, 0.6868, 0.4307], ["O", 0.8045, 0.213, 0.538], ["O", 0.8611, 0.028, 0.3656], ["Al", 0.3755, 0.7912, 0.487], ["O", 0.5406, 0.7475, 0.1338], ["O", 0.9808, 0.92, 0.783], ["Al", 0.7683, 0.2683, 0.1721], ["O", 0.9007, 0.471, 0.6413], ["B", 0.1231, 0.0959, 0.4543], ["Al", 0.8311, 0.8499, 0.0326], ["O", 0.6052, 0.0881, 0.9756], ["O", 0.5399, 0.2957, 0.5434], ["Al", 0.2756, 0.1925, 0.2837], ["O", 0.0954, 0.4368, 0.5669], ["Al", 0.3781, 0.8574, 0.9079], ["O", 0.5171, 0.8167, 0.875], ["O", 0.6185, 0.1336, 0.6405], ["O", 0.1983, 0.1472, 0.1528], ["O", 0.7021, 0.5666, 0.7586], ["O", 0.959, 0.8457, 0.1101], ["Al", 0.3341, 0.4977, 0.0483], ["O", 0.72, 0.8766, 0.139], ["B", 0.4911, 0.5824, 0.4598], ["O", 0.5986, 0.9699, 0.7763], ["Al", 0.6127, 0.9411, 0.4538], ["O", 0.2031, 0.4397, 0.0902], ["O", 0.6334, 0.3171, 0.196], ["Al", 0.7429, 0.0977, 0.0254], ["O", 0.4296, 0.2483, 0.0382], ["Al", 0.5169, 0.0757, 0.863], ["Al", 0.8235, 0.2342, 0.6953], ["O", 0.4463, 0.6303, 0.7436], ["Al", 0.0973, 0.849, 0.5131], ["Al", 0.9191, 0.0343, 0.8548], ["O", 0.9923, 0.6033, 0.5177], ["Al", 0.339, 0.7561, 0.124], ["Al", 0.0348, 0.7329, 0.155], ["O", 0.705, 0.5791, 0.0886], ["O", 0.4631, 0.4767, 0.1316], ["Al", 0.7025, 0.0195, 0.6825], ["Al", 0.093, 0.3438, 0.4381], ["Al", 0.1291, 0.1642, 0.0176], ["O", 0.293, 0.7568, 0.8119], ["O", 0.4896, 0.4124, 0.7179], ["Al", 0.9417, 0.2893, 0.9408], ["O", 0.5672, 0.5636, 0.9303], ["Al", 0.8265, 0.5626, 0.1754], ["O", 0.2011, 0.5872, 0.6732], ["Al", 0.6439, 0.1924, 0.5057], ["O", 0.2128, 0.3309, 0.3564], ["O", 0.708, 0.3291, 0.7242], ["O", 0.3815, 0.782, 0.6332], ["O", 0.4594, 0.9185, 0.446], ["B", 0.083, 0.9182, 0.7302], ["O", 0.0839, 0.9991, 0.5029], ["Al", 0.2782, 0.0206, 0.1065], ["O", 0.3886, 0.3034, 0.2609], ["Al", 0.601, 0.6375, 0.6839], ["O", 0.5584, 0.9354, 0.227], ["O", 0.007, 0.1474, 0.9144], ["O", 0.0586, 0.6616, 0.8654], ["Al", 0.4572, 0.4226, 0.5666], ["O", 0.7791, 0.7446, 0.937], ["Al", 0.8347, 0.9046, 0.445], ["O", 0.3464, 0.8868, 0.0518], ["Al", 0.2137, 0.7038, 0.3027], ["Al", 0.4617, 0.5108, 0.8316], ["O", 0.7479, 0.1086, 0.1742], ["O", 0.0411, 0.1947, 0.4588], ["O", 0.3786, 0.0009, 0.8599], ["O", 0.1067, 0.8145, 0.6633], ["O", 0.2686, 0.5672, 0.3015], ["O", 0.7307, 0.9411, 0.5585], ["O", 0.907, 0.3156, 0.7964], ["O", 0.9871, 0.4163, 0.3664], ["O", 0.5575, 0.5599, 0.5565], ["O", 0.0564, 0.7063, 0.3035], ["O", 0.3467, 0.8044, 0.2703], ["O", 0.0533, 0.2887, 0.0699], ["O", 0.3564, 0.0501, 0.2365], ["B", 0.6057, 0.8442, 0.1617], ["Al", 0.9779, 0.572, 0.9472], ["O", 0.8297, 0.625, 0.3108], ["B", 0.1044, 0.3936, 0.0445], ["Al", 0.5617, 0.2773, 0.7013], ["Al", 0.2387, 0.06, 0.8526], ["O", 0.8249, 0.0914, 0.7475], ["O", 0.8416, 0.5118, 0.8998], ["O", 0.223, 0.1122, 0.4009], ["B", 0.373, 0.7204, 0.7241], ["B", 0.2068, 0.4872, 0.6109], ["O", 0.4438, 0.476, 0.4194], ["O", 0.4748, 0.2097, 0.8085], ["O", 0.1674, 0.0025, 0.735], ["O", 0.0391, 0.4329, 0.9564], ["O", 0.9541, 0.6089, 0.0941], ["O", 0.8299, 0.988, 0.9644], ["O", 0.1874, 0.7284, 0.1448], ["O", 0.8583, 0.4122, 0.1986], ["O", 0.3594, 0.4313, 0.9087], ["Al", 0.5499, 0.5992, 0.08], ["Al", 0.3243, 0.4347, 0.3214], ["O", 0.6289, 0.784, 0.7036], ["O", 0.3023, 0.4299, 0.5825], ["B", 0.9861, 0.5099, 0.5775], ["O", 0.6329, 0.082, 0.3991], ["Al", 0.3754, 0.2787, 0.9106], ["O", 0.1834, 0.0176, 0.984], ["Al", 0.4931, 0.3244, 0.1539], ["Al", 0.146, 0.6986, 0.7579], ["Al", 0.8091, 0.4526, 0.7594], ["Al", 0.9445, 0.6673, 0.3969], ["O", 0.2226, 0.7852, 0.4496], ["O", 0.8151, 0.2413, 0.0224], ["O", 0.2368, 0.2073, 0.8983], ["O", 0.3756, 0.6408, 0.0326], ["O", 0.8575, 0.26, 0.3092], ["Al", 0.4227, 0.937, 0.2973], ["O", 0.7088, 0.8694, 0.361], ["B", 0.5831, 0.8499, 0.7881], ["O", 0.9463, 0.8122, 0.4694], ["Al", 0.8904, 0.1677, 0.419], ["Al", 0.7175, 0.9975, 0.2662], ["B", 0.9062, 0.3709, 0.2948]]}, "run_times": ["r²SCAN and HSE06 on the channel's crystal in our DFT code (8 atoms): 41 s on 16 vCPUs (AMD EPYC).", "melt and quench of the insulator on the channel with PET-MAD, 10 runs (260 atoms): 678 to 2,804 s each on 16 vCPUs (AMD EPYC, Intel Xeon).", "r²SCAN relaxation of the stack in our DFT code, 10 runs (260 atoms): 197 to 382 s each on 16 vCPUs (AMD EPYC, Intel Xeon).", "melt, quench and vibrations of the glass with PET-MAD, on its energy's gradient, 6 runs (125 atoms): 3,114 to 3,451 s each on 4 vCPUs (Intel Xeon).", "r²SCAN relaxation of the glass in our DFT code, 6 runs (125 atoms): 137 to 640 s each on 16 vCPUs (AMD EPYC, Intel Xeon).", "levels of the glass in our DFT code, once with HSE06 and twice with dielectric-dependent PBE0, 6 runs (125 atoms): 153 to 411 s each on 16 vCPUs (AMD EPYC, Intel Xeon)."]}